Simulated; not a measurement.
{"formula": "Rb2GdYSe4", "space_group": "P-3m1", "property": "magnetocrystalline anisotropy and orbital moments", "method": {"name": "r²SCAN with spin–orbit coupling, in the projected form, by second variation, and then self-consistently", "program": "dft", "known_error": "On insulators of Gd and Eu in our tests, the results that passed our checks missed the measured anisotropy by up to 0.4 meV for each such atom. r²SCAN has no unique form for spins that can tilt. On 60 random magnets with small cells, in the DFT code but with older PAW data and coarser k-meshes, the spin–orbit part in its multicollinear form, which we trust less, differed from the projected form's by a median of 21%, and had the other sign for 6."}, "notes": ["These values belong to the calculated collinear order, which may well not be the real one, and another order would have others.", "A half-filled f shell has next to no orbital moment, so its own anisotropy is small. In our tests on gadolinium and on compounds of it and of europium, the results that passed our checks missed the measured anisotropy by up to 0.4 meV for each such atom in insulators, in r²SCAN, and by up to 1.8 in metals, in PBEsol.", "The anisotropy is for 0 K, and includes the dipolar energy. We haven't tested the orbital moments against measurements.", "The remaining notes are on the crystal's structure and ground state.", "The gap in r²SCAN+rVV10 is typically 20 to 30% too narrow, by our tests.", "r²SCAN+rVV10 can choose the wrong magnetic order, or give one to a crystal that really has none."], "structure": {"cell": {"a": 4.215, "c": 15.823}, "sites": [["Rb", "2d", "1/3", "2/3", 0.2509], ["Gd", "1a", 0, 0, 0], ["Y", "1b", 0, 0, 0.5], ["Se", "2d", "1/3", "2/3", 0.5983], ["Se", "2d", "1/3", "2/3", 0.8999]], "relaxed_in": "r²SCAN+rVV10", "starting_structure": "a calculated one from the Open Quantum Materials Database"}, "values": {"anisotropy_constant_MJ_per_m3": 0.061, "anisotropy_energy_meV_per_magnetic_atom": 0.093, "easy_axis": "[0.10 0.19 1]", "hard_axis": "[0.50 1 −0.01]", "direction_is_clear_of_the_known_error": false, "orbital_moments_μB": {"spins along [0.10 0.19 1]": {"Gd": 0.02}, "spins along a": {"Gd": 0.018}}}, "ground_state": {"method": "r²SCAN+rVV10", "program": "dft", "energy_above_hull_meV_per_atom": 2, "magnetic_order": "antiferromagnetic"}, "notes_on_the_results": {"notes": ["In the calculated order, spins are opposed in 2/3 of the Gd–Gd pairs at 4.21 Å. The real crystal's pattern can be another.", "Spin–orbit coupling is added to the collinear state by second variation, and then self-consistently. In r²SCAN the spin moments within atomic spheres are Gd ±6.99 μB. Without spin–orbit coupling, and on a rough k-mesh, the gap is about 2.4 eV. With the coupling, the narrowest in the self-consistent runs is 2.22 eV.", "The easiest direction comes out as [0.10 0.19 1]. Spins along a cost 0.093 meV per magnetic atom more, and along [0.50 1 −0.01], the hardest, 0.310. The barrier between the first two is K = 0.061 MJ/m³. K is less than semilocal functionals can miss by for half-filled f shells, so which direction is easier isn't settled. The order has less symmetry than the crystal, and this is for the domain whose spins are reversed by the shortest step along [110] and kept by that along a.", "In meV per magnetic atom, the energy along a less that along [0.10 0.19 1] is made of +0.140 from spin–orbit coupling in second variation, −0.007 from making it self-consistent and −0.040 from the dipolar fields between the atoms (without a sample's shape). Half the change in each element's spin–orbit energy is Rb −0.002, Gd +0.086, Y +0.000, Se +0.050. That splits what two elements cause together equally between them, and would add up to the first part if second order were exact.", "Orbital moments are means over a site's atoms, projected on orthogonalised (Löwdin) atomic orbitals, in second variation, and positive where parallel to the atom's spin.", "The dipolar part is summed over the spin density of the run without spin–orbit coupling. It leaves out each atom's field on itself, taking an atom to be all the points that lie nearest to it.", "In its projected form, r²SCAN sees the spin density only along the direction that is being tested, so a tilt of the spins away from that direction has no exchange field.", "The finest k-mesh has 288 points, with a smearing of 0.05 eV. The directions are compared by their free energies at that smearing. The PAW data and the cutoff, of 495 eV, are the defaults of the DFT code."]}, "run_times": {"this_property": ["r²SCAN single point (16 atoms, 36 k-points, spin-polarised): 8 s on 16 vCPUs (Intel Xeon).", "NumPy and SciPy, dipolar sum over the spin density: 4 s on 16 vCPUs (Intel Xeon).", "r²SCAN single point with force-theorem magnetic anisotropy, continued from the converged state, 2 runs (16 atoms, 36 k-points, spin-polarised): 28 s and 81 s (288-point k-mesh for the non-self-consistent bands) on 16 vCPUs (Intel Xeon).", "r²SCAN+SOC single point, 4 runs (16 atoms, 288 k-points, non-collinear): 2.4 to 4.1 min each on 16 vCPUs (Intel Xeon), summing to 12 min.", "Together these used 3.7 vCPU-hours."]}}